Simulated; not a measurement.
{"series": "O adatoms on metals' fcc (110) faces", "what_changes": "the substrate's metal", "about": "These values are gathered from the members' own records, and the series may have further members that aren't given here. A pair of members is compared in the methods that have both. The methods disagree on it if two put it in opposite orders, each by more than any stated margin, and it's otherwise too close to tell if one is within that margin. Signs are counted likewise. A percentage is null where the mean size is within the margin. Agreement between methods doesn't show that they're right.", "quantities": [{"quantity": "barrier for hopping, in the easiest direction, in eV", "methods_and_checks": ["Plane-wave PAW in the DFT code. Sites and paths were searched on a learned potential that was corrected to each member's first method, and were converged in every semilocal one, while any hybrid's values are single points. A barrier for hopping is the highest saddle on the lowest route that was found from the adatom's lowest site to a copy of it, less that site's energy. On flat faces, mostly of metals, r²SCAN+rVV10's barriers have a median error of 26% against 87 measurements, which misses our mark of 20%."], "members": [{"member": "Al(110)", "r²SCAN+rVV10": 0.942, "PBEsol": 0.798, "RPBE": 0.778}, {"member": "Cu(110)", "r²SCAN+rVV10": 0.141, "PBEsol": 0.151, "RPBE": 0.205}, {"member": "Rh(110)", "note": "Its own record lists a doubt.", "PBEsol": 0.652, "r²SCAN+rVV10": 0.554, "RPBE": 0.734}, {"member": "Ag(110)", "r²SCAN+rVV10": 0.145, "PBEsol": 0.093, "RPBE": 0.076}, {"member": "Ir(110)", "note": "Its own record lists a doubt.", "PBEsol": 0.879, "r²SCAN+rVV10": 0.843, "RPBE": 0.678}], "agreement": {"margin": 0.02, "all methods": {"on_each_member's_sign": {"agree": 5, "disagree": 0}, "on_each_pair's_order": {"agree": 7, "disagree": 2, "too_close_to_tell": 1}}, "PBEsol against r²SCAN+rVV10": {"on_each_member's_sign": {"agree": 5, "disagree": 0}, "on_each_pair's_order": {"agree": 8, "disagree": 1, "too_close_to_tell": 1}, "mean_difference": -0.0104, "mean_absolute_difference_as_percent_of_the_mean_size": 13.0, "mean_absolute_difference_in_changes_between_members_as_percent_of_their_mean_size": 24.9}, "RPBE against r²SCAN+rVV10": {"on_each_member's_sign": {"agree": 5, "disagree": 0}, "on_each_pair's_order": {"agree": 8, "disagree": 1, "too_close_to_tell": 1}, "mean_difference": -0.0308, "mean_absolute_difference_as_percent_of_the_mean_size": 24.5, "mean_absolute_difference_in_changes_between_members_as_percent_of_their_mean_size": 39.9}}}, {"quantity": "adsorption energy, in eV", "methods_and_checks": ["Plane-wave PAW in the DFT code. Sites and paths were searched on a learned potential that was corrected to each member's first method, and were converged in every semilocal one, while any hybrid's values are single points. An adsorption energy is from the clean slab and the free atom, and is negative where the atom binds. Against 26 measured adsorption energies of metal atoms, nearly all on metals, r²SCAN+rVV10's median error is 26% (0.53 eV; always guessing the measured median gives 15%), and it binds too strongly in 21. That misses our mark of 10%."], "members": [{"member": "Al(110)", "r²SCAN+rVV10": -7.164, "PBEsol": -7.523, "RPBE": -6.623}, {"member": "Cu(110)", "r²SCAN+rVV10": -4.702, "PBEsol": -5.113, "RPBE": -4.258}, {"member": "Rh(110)", "note": "Its own record lists a doubt.", "PBEsol": -5.736, "r²SCAN+rVV10": -5.071, "RPBE": -4.818}, {"member": "Ag(110)", "r²SCAN+rVV10": -3.624, "PBEsol": -3.964, "RPBE": -3.096}, {"member": "Ir(110)", "note": "Its own record lists a doubt.", "PBEsol": -5.994, "r²SCAN+rVV10": -5.386, "RPBE": -5.065}], "agreement": {"margin": 0.02, "all methods": {"on_each_member's_sign": {"agree": 5, "disagree": 0}, "on_each_pair's_order": {"agree": 10, "disagree": 0}}, "PBEsol against r²SCAN+rVV10": {"on_each_member's_sign": {"agree": 5, "disagree": 0}, "on_each_pair's_order": {"agree": 10, "disagree": 0}, "mean_difference": -0.477, "mean_absolute_difference_as_percent_of_the_mean_size": 9.2, "mean_absolute_difference_in_changes_between_members_as_percent_of_their_mean_size": 11.6}, "RPBE against r²SCAN+rVV10": {"on_each_member's_sign": {"agree": 5, "disagree": 0}, "on_each_pair's_order": {"agree": 10, "disagree": 0}, "mean_difference": 0.417, "mean_absolute_difference_as_percent_of_the_mean_size": 8.0, "mean_absolute_difference_in_changes_between_members_as_percent_of_their_mean_size": 10.1}}}, {"quantity": "barrier for hopping, in any other direction, in eV", "methods_and_checks": ["Plane-wave PAW in the DFT code. Sites and paths were searched on a learned potential that was corrected to each member's first method, and were converged in every semilocal one, while any hybrid's values are single points. A barrier for hopping is the highest saddle on the lowest route that was found from the adatom's lowest site to a copy of it, less that site's energy. On flat faces, mostly of metals, r²SCAN+rVV10's barriers have a median error of 26% against 87 measurements, which misses our mark of 20%."], "members": [{"member": "Cu(110)", "r²SCAN+rVV10": 0.452, "PBEsol": 0.373, "RPBE": 0.275}, {"member": "Rh(110)", "note": "Its own record lists a doubt.", "PBEsol": 0.71, "r²SCAN+rVV10": 0.653, "RPBE": 0.764}, {"member": "Ag(110)", "r²SCAN+rVV10": 0.653, "PBEsol": 0.457, "RPBE": 0.311}, {"member": "Ir(110)", "note": "Its own record lists a doubt.", "PBEsol": 1.192, "r²SCAN+rVV10": 1.177, "RPBE": 1.098}], "agreement": {"margin": 0.02, "all methods": {"on_each_member's_sign": {"agree": 4, "disagree": 0}, "on_each_pair's_order": {"agree": 5, "disagree": 0, "too_close_to_tell": 1}}, "PBEsol against r²SCAN+rVV10": {"on_each_member's_sign": {"agree": 4, "disagree": 0}, "on_each_pair's_order": {"agree": 5, "disagree": 0, "too_close_to_tell": 1}, "mean_difference": -0.0508, "mean_absolute_difference_as_percent_of_the_mean_size": 11.8, "mean_absolute_difference_in_changes_between_members_as_percent_of_their_mean_size": 39.2}, "RPBE against r²SCAN+rVV10": {"on_each_member's_sign": {"agree": 4, "disagree": 0}, "on_each_pair's_order": {"agree": 5, "disagree": 0, "too_close_to_tell": 1}, "mean_difference": -0.122, "mean_absolute_difference_as_percent_of_the_mean_size": 24.2, "mean_absolute_difference_in_changes_between_members_as_percent_of_their_mean_size": 67.0}}}]}